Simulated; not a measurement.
{"formula": "CaMnSi2O6", "space_group": "C2/c", "property": "quasiparticle band gap", "method": {"name": "G₀W₀ from r²SCAN, without phonons or spin–orbit coupling, but for the values that name the coupling", "program": "VASP 6.6.1", "known_error": "In our tests on 16 magnetic insulators of 3d metals, G₀W₀ from r²SCAN missed the measured gap, mostly an optical one, by 0.35 eV on average and by 1.1 at worst, and was usually too narrow."}, "notes": ["The d orbitals of Mn are filled as in the ground state, but neither r²SCAN nor G₀W₀ has a U.", "Excitations within a partly filled d shell can absorb light far below this gap.", "VASP gives the quasiparticle levels, in the ground state's magnetic order, and our own scripts extrapolate them in k-points and basis and interpolate them between k-points.", "Coordinates of k are in the reciprocal axes of the conventional cell.", "The remaining notes are on the crystal's structure and ground state.", "r²SCAN+U can choose the wrong magnetic order, or give one to a crystal that really has none."], "structure": {"cell": {"a": 9.956, "b": 9.116, "c": 5.279, "beta": 104.95}, "sites": [["Ca", "4e", 0, 0.198, 0.25], ["Mn", "4e", 0, 0.5938, 0.25], ["Si", "8f", 0.2123, 0.0923, 0.7621], ["O", "8f", 0.121, 0.4061, 0.1551], ["O", "8f", 0.1363, 0.2437, 0.67], ["O", "8f", 0.1518, 0.0195, 0.0022]], "relaxed_in": "r²SCAN+U (U = 1.7 eV on Mn)", "starting_structure": "a measured one from the Crystallography Open Database"}, "values": {"band_gap_eV": 5.39, "gap_type": "indirect", "valence_top_at": "zone-boundary point k = (1, 0, 0)", "conduction_bottom_at": "Γ", "least_direct_gap_eV": 5.59, "least_direct_gap_at": "Γ", "numerical_error_eV": 0.06, "band_gap_with_spin_orbit_eV": 5.39, "band_gap_in_r²SCAN_eV": 3.07, "quasiparticle_weight_at_valence_top": 0.77, "quasiparticle_weight_at_conduction_bottom": 0.85}, "ground_state": {"method": "r²SCAN+U", "program": "our DFT code", "energy_above_hull_meV_per_atom": 0, "band_gap_eV": 3.69, "magnetic_order": "antiferromagnetic"}, "notes_on_the_results": {"notes": ["By their charge within the atoms' spheres, the states at the top are 69% Mn d and 22% O p, and those at the bottom 21% O s and 11% Ca s. At the bottom, most of the charge lies between the spheres. At the k-points that were calculated, the lowest empty level with 35% or more of its charge in d orbitals lies 1.92 eV above the bottom. It has 76% in them, with most on Mn. In r²SCAN that margin is 0.66 eV. In these runs r²SCAN's own gap is 3.07 eV. The electrons' permittivity ε∞, in the RPA on r²SCAN's orbitals, is 2.9 on the finest mesh. The quasiparticles' weights Z are 0.77 at the top and 0.85 at the bottom.", "Convergence: meshes of 3 and 8 k-points, with the screening and the empty bands cut off at 100 eV, put the two edge states 5.22 eV apart. Extrapolating the mesh changes that by 0.00 eV, and extrapolating the basis by +0.18 eV. These steps are numerical, and only their sum is G₀W₀'s gap. The basis's effect was found on a coarse mesh, with cutoffs of up to 360 eV, and carried to these states by a fit on their orbitals. The gap's numerical error is about ±0.06 eV, mostly from the basis.", "With spin–orbit coupling and the spins along c, the gap is 5.39 eV and the lowest empty d level lies 1.91 eV above the bottom. The shifts are those of like states in self-consistent r²SCAN+U, at the edges' k-points and others near them in energy. That run has a U of 4 eV, starts from the collinear filling of the d orbitals, and tries no other."]}, "run_times": {"this_property": ["Our DFT code, r²SCAN+U single point with band energies (20 atoms, 180 k-points, bands at 1 k-point, spin-polarised): 25 s on 16 vCPUs (Intel Xeon)."]}}